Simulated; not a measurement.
{"defect": "interstitial H", "place": "1.2 Å into the amorphous SiO₂ from interface 1, the Si face, (0001), of 4H-SiC under SiO₂", "stack": "SiO₂ on the polar faces of 4H-SiC (model 3)", "series": ["interstitial H in a stack of SiO₂ on the polar faces of 4H-SiC (model 3), by its depth at interface 1, the Si face, (0001), of 4H-SiC under SiO₂"], "model": "The clean cell has 280 atoms and is 11.1 × 11.1 Å in the plane. It repeats 15 Å of 4H-SiC and 12 Å of amorphous SiO₂, with no vacuum. In the plane the 4H-SiC has r²SCAN's lattice constant (a = 3.078 Å). The film is one small, fully bonded network of about 2.2 g/cm³, which stands in for the glass. Interface 1 has 11 Si–O bonds to the film, with one C adatom on a hollow between three Si (the H3 site). Interface 2 has six C–Si and three C–O bonds to the film. The cell is one of 48 networks that were annealed by switching bonds under a model of springs, with eight H atoms on chosen sorts of site. The learned potential PET-MAD relaxed the lowest, and r²SCAN chose among eight for a low energy, a clean gap, a small field in the channel and a usual density. The cell was aged until 47 anneals and pushes with PET-MAD proposed nothing that r²SCAN put 0.01 eV lower. r²SCAN then relaxed its atoms and its period. A real interface has many local structures, and this is only one.", "method": "Plane-wave PAW DFT in our DFT code, with waves that fade out about a cutoff of 510 eV and end at 561, the one k-point (¼, ¼, ¼) and 0.01 eV of Gaussian smearing. The meta-GGA r²SCAN and the screened hybrid HSE06 each relaxed all the atoms, at a fixed lattice. The learned potential PET-MAD, which knows no charge, relaxed 74 starts near this site and proposed 31 forms. Rough neutral single points, and then the relaxed states' orbitals, suggested which charges could be stable with the Fermi level between about -1.6 and 4.7 eV on HSE06's scale below. No charge past ±4 was tried, nor past ±2 in a cell that differs from the clean one only by an O atom or an added H. r²SCAN relaxed the likeliest forms, and some that were built by rule, with the charge +1, 0 or −1. In each charge that it held, it also relaxed any new form among the lowest two that another learned potential found from those forms and 32 or more distortions. That search had two rounds, whose starts and forms are counted together, repeats included. The second had more and other distortions, and handed up to twice as many forms to r²SCAN. HSE06 relaxed the lowest of them and further starts, with the charge +1, 0 or −1. Each charge's lowest state was then solved again, in every functional, with a free spin and a search for lower electronic states. A charge counts only if it stays at the defect. Its periodic images are removed by this study's own solution of Komsa and Pasquarello's model, with a Gaussian charge and a fitted dipole between layers of calculated permittivity, lined up at the far atoms. As a check, HSE06 relaxed each state again in a cell of twice the area, without that search. A layer's band edges are calculated apart, in the same functional on a k-mesh, and lined up by the potential at its inner atoms. They are the bulk material's, and lack a thin layer's confinement, though a monolayer's are those of the lone sheet. A crystal's have r²SCAN's shift from spin–orbit coupling, which nothing else has, and a glass's lie in the tails of its bands. No energy has vibrations or temperature.", "known_errors": "Against 10 measured levels of dangling bonds at Si and SiC under SiO₂, HSE06 was 0.58 eV off on average (28% of the gap). That failed our check, as it did no better between like cases than predicting no change. On Si its +1/0 levels were on average 0.31 eV too low (28%), and its 0/−1 levels 0.13 eV too high (12%). On SiC those of a C adatom over a second-layer C, which may not be the measured centre, were 2.01 eV too high (62%). On the hollow site, which was tried afterwards, its +1/0 level was 0.43 eV too low (13%), and its 0/−1 level 0.92 eV too high (28%). Against 46 measured levels of main-group defects in bulk crystals, placed in the middle of such stacks' channels, HSE06 gave a value for 43, and was 0.13 eV off on average (7% of the gap). That missed our marks, but beat predicting no change between like cases. Against 24 measured levels of transition metals placed likewise, HSE06 was 0.18 eV off on average (13% of the gap). That passed our check. Against 9 measured levels in insulators, which are less surely assigned, HSE06 gave a value for 7, and was 0.54 eV off on average (8% of the insulator's calculated gap), mostly too low. That missed our marks, but beat predicting no change between like cases. Against 36 measured valence offsets at insulators, HSE06 was 0.73 eV off on average (36% of their size), mostly too low. That missed our marks, but beat predicting no change between like cases. HSE06's isotropic hyperfine couplings were a median of 22% from 9 measured ones. That missed our marks, but beat predicting no change between like cases. This stack's HSE06 barrier for holes from 4H-SiC into amorphous SiO₂, at its (0001) face, is 0.30 eV (11%) under the median of 4 laboratories' measurements, which span 1.1 eV. This stack's HSE06 barrier for electrons from the valence edge of 4H-SiC into amorphous SiO₂, at its (0001) face, is 1.05 eV (18%) under one laboratory's measurement. A 4×4 k-mesh moved r²SCAN's formation energies of seven defects by up to 0.03 eV (about 1%) in a stack on Si that is 12 Å wide, and a Si vacancy's by 0.18 eV (about 5%) in one of 11 Å. The search for forms had one round unless the method says two, and it can miss a lower one, above all in a glass. After one round, a harder search put some charge over 0.1 eV lower in r²SCAN in 18 of 70 random defects, by 0.55 eV on average (19% of those formation energies) and up to 1.3. After two, a third round did so in 8 of 50 others, by 0.47 eV on average (23% of those formation energies) and up to 1.0. A state with fewer than two unpaired electrons had our DFT code's light search for lower electronic states, and its standard one lowered none of 180 such states. In 139 defects, VASP's r²SCAN levels on the same structures differed by 0.02 eV on average (0.8% of the first layer's HSE06 gap).", "notes": ["The defect may have further levels in its own layer's wider gap, since a charge whose orbital lies in the bands of 4H-SiC can't be kept on it here."], "conventions": "Edges, levels and orbitals count from each functional's own valence edge of 4H-SiC, where that layer comes nearest to the defect. A formation energy has the Fermi level there, and exchanges atoms with H₂ molecules. Atoms keep their numbers in the clean stack. The near atoms' places count from the defect's centre, with z across the layers. Each is at its periodic image nearest that, so a bond may cross the cell's edge. An IAO charge is an atom's charge in our DFT code's intrinsic atomic orbitals. A distortion includes any shift of whole layers against each other, which so small a cell can exaggerate.", "band_edges_eV": {"HSE06": {"4H-SiC": {"valence": 0.0, "conduction": 3.13}, "amorphous SiO₂": {"valence": -2.56, "conduction": 4.91}}, "HISS": {"4H-SiC": {"valence": 0.0, "conduction": 3.67}, "amorphous SiO₂": {"valence": -2.92, "conduction": 5.62}}, "TASK": {"4H-SiC": {"valence": 0.0, "conduction": 2.96}, "amorphous SiO₂": {"valence": -2.36, "conduction": 6.14}}, "r²SCAN": {"4H-SiC": {"valence": 0.0, "conduction": 2.6}, "amorphous SiO₂": {"valence": -2.12, "conduction": 4.24}}, "G₀W₀ from HSE06, in the bulk crystal, on HSE06's scale, with no like correction to the defect's levels": {"known_error": "G₀W₀'s edges aren't shown to be better than the hybrids'.", "4H-SiC": {"valence": -0.68, "conduction": 3.01}}}, "lowest held charges as the Fermi level rises through the gap of 4H-SiC": {"HSE06": ["+1", "0", "−1"], "HISS": ["+1", "0", "−1"], "TASK": ["+1", "0", "−1"], "r²SCAN": ["+1", "0", "−1"]}, "charge_transition_levels": [{"charges": "+1/0", "eV": {"HSE06": 1.76, "HISS": 2.05, "TASK": 1.47, "r²SCAN": 1.3}, "against 4H-SiC": {"in the gap": ["HSE06", "HISS", "TASK", "r²SCAN"]}, "in_HSE06": {"both_charges_can_be_the_lowest": true, "mass_weighted_distortion_angstrom_root_u": 1.9, "from the edges of 4H-SiC, eV": {"over_valence": 1.76, "under_conduction": 1.37}, "from the edges of amorphous SiO₂, eV": {"over_valence": 4.32, "under_conduction": 3.15}, "at the fixed atoms of charge +1": {"vertical_level_eV": 2.43, "relaxation_energy_eV": 0.67}, "at the fixed atoms of charge 0": {"vertical_level_eV": 0.87, "relaxation_energy_eV": 0.89}, "eV in a cell of twice the area": 1.73}}, {"charges": "0/−1", "eV": {"HSE06": 2.72, "HISS": 3.16, "TASK": 2.08, "r²SCAN": 2.26}, "against 4H-SiC": {"in the gap": ["HSE06", "HISS", "TASK", "r²SCAN"]}, "in_HSE06": {"both_charges_can_be_the_lowest": true, "mass_weighted_distortion_angstrom_root_u": 2.6, "note": "The two charges differ in their bonds, so the distortion and any relaxation energy include that rebonding, which may have a barrier.", "from the edges of 4H-SiC, eV": {"over_valence": 2.72, "under_conduction": 0.41}, "from the edges of amorphous SiO₂, eV": {"over_valence": 5.28, "under_conduction": 2.19}, "at the fixed atoms of charge 0": {"vertical_level_eV": 3.51}, "at the fixed atoms of charge −1": {"vertical_level_eV": 1.71, "relaxation_energy_eV": 1.01}, "eV in a cell of twice the area": 2.71}}], "U = E(q+1) + E(q−1) − 2E(q), in eV, by q": {"0": {"HSE06": 0.96, "HISS": 1.11, "TASK": 0.61, "r²SCAN": 0.96}}, "charge_states": [{"charge": "+1", "in_HSE06": {"net_spin_moment_mu_B": 0, "atoms": [{"atom": "H281", "bonds_angstrom": {"C181": 1.1}, "iao_charge": 0.17}, {"atom": "Si170", "bonds_angstrom": {"C157": 1.796, "C158": 1.798, "C154": 1.8}, "bond_angles_degrees": [114.5, 119.1, 119.4], "iao_charge": 1.21, "iao_charge_in_the_clean_stack": 1.03}, {"atom": "C181", "bonds_angstrom": {"H182": 1.083, "H281": 1.1, "Si175": 1.966, "Si176": 1.974}, "bond_angles_degrees": [84.7, 104.7, 115.9, 116.1, 117.5, 117.7], "iao_charge": -0.79, "iao_charge_in_the_clean_stack": -0.82}], "new_bonds_angstrom": {"C181–H281": 1.1}, "broken_bonds_angstrom": {"Si170–C181": 2.91}, "largest_move_of_a_host_atom_angstrom": {"within 5 Å": 1.13, "beyond": 0.12}, "localised_orbitals": [{"eV": 2.18, "spin": "both", "filling": 0.0, "share_on_the_near_atoms": 0.6, "largest_shares": {"Si170": 0.35, "C154": 0.06, "H281": 0.06}}], "included_correction_for_periodic_images_eV": 0.06, "near_atoms_angstrom": {"H281": [-0.15, -0.03, -0.15], "C181": [0.83, 0.25, -0.57], "H182": [1.45, 0.43, 0.3], "O257": [-1.26, 1.23, 1.91], "Si175": [1.53, -0.91, -1.99], "Si176": [0.8, 1.65, -1.97], "Si170": [-1.39, -0.37, -2.35], "O254": [-1.92, 2.33, -0.38], "O278": [-0.34, -3.04, -0.46], "O277": [1.13, -2.4, 1.6], "C158": [-0.93, 1.33, -2.67], "C157": [-0.1, -1.57, -2.7], "O275": [0.28, -0.43, 3.14], "Si211": [-2.05, 2.44, 1.22], "Si190": [-1.04, 0.49, 3.34], "C160": [2.14, 0.66, -2.77], "Si203": [0.75, -3.59, 0.6], "C154": [-3.11, -0.86, -2.51]}}, "change of HSE06's formation energy in a cell of twice the area, eV": 0.02, "higher_forms_without_the_electronic_search": {"r²SCAN": [{"eV_higher": 1.37, "net_spin_moment_mu_B": 0, "new_bonds_angstrom": {"O279–H281": 0.99}}, {"eV_higher": 1.54, "net_spin_moment_mu_B": 0, "new_bonds_angstrom": {"O249–H281": 1.0}}, {"eV_higher": 1.68, "net_spin_moment_mu_B": 0, "new_bonds_angstrom": {"O232–H281": 0.99}}]}}, {"charge": "0", "formation_energy_eV": {"HSE06": -0.08, "HISS": -0.21, "r²SCAN": -0.12}, "in_HSE06": {"net_spin_moment_mu_B": 1, "atoms": [{"atom": "H281", "bonds_angstrom": {"C181": 1.091}, "iao_charge": 0.19}, {"atom": "Si170", "bonds_angstrom": {"C154": 1.868, "C157": 1.876, "C158": 1.876}, "bond_angles_degrees": [106.5, 112.7, 112.7], "iao_charge": 0.78, "iao_charge_in_the_clean_stack": 1.03}, {"atom": "C181", "bonds_angstrom": {"H182": 1.08, "H281": 1.091, "Si175": 1.965, "Si176": 1.977}, "bond_angles_degrees": [84.6, 106.6, 113.7, 114.0, 118.5, 118.6], "iao_charge": -0.8, "iao_charge_in_the_clean_stack": -0.82}], "new_bonds_angstrom": {"C181–H281": 1.09}, "broken_bonds_angstrom": {"Si170–C181": 2.84}, "largest_move_of_a_host_atom_angstrom": {"within 5 Å": 1.36, "beyond": 0.16}, "hirshfeld_spins": {"Si170": 0.55}, "hyperfine_couplings_MHz": [{"atom": "Si170", "isotope": "Si-29", "isotropic": -645.6, "principal_values": [-791.1, -573.7, -572.1]}, {"atom": "C154", "isotope": "C-13", "isotropic": 32.9, "principal_values": [26.9, 27.4, 44.4]}, {"atom": "H281", "isotope": "H-1", "isotropic": 7.6, "principal_values": [-2.6, 3.1, 22.4]}, {"atom": "C181", "isotope": "C-13", "isotropic": 14.9, "principal_values": [10.9, 11.6, 22.1]}], "localised_orbitals": [{"eV": 1.22, "spin": "up", "filling": 1.0, "share_on_the_near_atoms": 0.72, "largest_shares": {"Si170": 0.45, "C154": 0.08, "H281": 0.08}}], "included_correction_for_periodic_images_eV": 0.0, "near_atoms_angstrom": {"H281": [0.0, 0.0, 0.0], "C181": [0.91, 0.27, -0.54], "H182": [1.66, 0.47, 0.2], "Si170": [-1.41, -0.38, -2.05], "O257": [-1.25, 1.25, 1.91], "Si175": [1.51, -0.91, -1.99], "Si176": [0.79, 1.64, -1.96], "O254": [-1.93, 2.38, -0.37], "O277": [1.13, -2.41, 1.59], "C158": [-0.93, 1.32, -2.66], "C157": [-0.1, -1.57, -2.69], "O278": [-0.36, -3.08, -0.45], "O275": [0.28, -0.43, 3.15], "Si211": [-2.04, 2.45, 1.22], "Si190": [-1.03, 0.5, 3.33], "C160": [2.14, 0.66, -2.76], "Si203": [0.75, -3.6, 0.59], "C154": [-3.14, -0.87, -2.56]}}, "change of HSE06's formation energy in a cell of twice the area, eV": -0.01, "higher_forms_without_the_electronic_search": {"r²SCAN": [{"eV_higher": 0.23, "net_spin_moment_mu_B": 1, "new_bonds_angstrom": {"Si170–H281": 1.48}, "broken_bonds_angstrom": {"Si170–C181": 2.83}}, {"eV_higher": 2.73, "net_spin_moment_mu_B": 1}]}}, {"charge": "−1", "formation_energy_eV": {"HSE06": 2.64, "HISS": 2.95, "r²SCAN": 2.14}, "in_HSE06": {"net_spin_moment_mu_B": 0, "atoms": [{"atom": "H281", "bonds_angstrom": {"Si170": 1.47}, "iao_charge": -0.11}, {"atom": "Si170", "bonds_angstrom": {"H281": 1.47, "C158": 1.883, "C157": 1.884, "C154": 1.943}, "bond_angles_degrees": [98.5, 107.1, 107.4, 107.9, 117.0, 117.6], "iao_charge": 0.94, "iao_charge_in_the_clean_stack": 1.03}, {"atom": "C181", "bonds_angstrom": {"H182": 1.078, "Si175": 1.842, "Si176": 1.847}, "bond_angles_degrees": [88.5, 132.2, 132.8], "iao_charge": -0.99, "iao_charge_in_the_clean_stack": -0.82}], "new_bonds_angstrom": {"Si170–H281": 1.47}, "broken_bonds_angstrom": {"Si170–C181": 2.68}, "largest_move_of_a_host_atom_angstrom": {"within 5 Å": 0.62, "beyond": 0.29}, "localised_orbitals": [{"eV": 1.92, "spin": "both", "filling": 1.0, "share_on_the_near_atoms": 0.71, "largest_shares": {"C181": 0.49}}], "included_correction_for_periodic_images_eV": 0.11, "near_atoms_angstrom": {"H182": [0.43, 0.14, 0.32], "C181": [0.95, 0.29, -0.62], "H281": [-1.56, -0.43, -0.48], "Si170": [-1.31, -0.35, -1.93], "Si175": [1.53, -0.86, -1.93], "Si176": [0.82, 1.61, -1.91], "O257": [-1.27, 1.26, 1.93], "C157": [-0.08, -1.58, -2.67], "C158": [-0.93, 1.35, -2.64], "O277": [1.13, -2.43, 1.6], "O254": [-1.97, 2.4, -0.37], "O278": [-0.36, -3.11, -0.45], "O275": [0.26, -0.43, 3.14], "Si211": [-2.07, 2.46, 1.22], "Si190": [-1.04, 0.5, 3.32], "C160": [2.15, 0.67, -2.79], "Si203": [0.77, -3.62, 0.59], "C154": [-3.08, -0.85, -2.55]}}, "change of HSE06's formation energy in a cell of twice the area, eV": -0.03, "higher_forms_without_the_electronic_search": {"r²SCAN": [{"eV_higher": 0.43, "net_spin_moment_mu_B": 0, "new_bonds_angstrom": {"C181–H281": 1.08}, "broken_bonds_angstrom": {"Si170–C181": 2.84}}, {"eV_higher": 1.14, "net_spin_moment_mu_B": 0, "new_bonds_angstrom": {"Si203–H281": 1.51}}, {"eV_higher": 1.25, "net_spin_moment_mu_B": 0, "new_bonds_angstrom": {"Si208–H281": 1.47}}, {"eV_higher": 1.36, "net_spin_moment_mu_B": 0, "new_bonds_angstrom": {"Si192–H281": 1.46}}, {"eV_higher": 1.43, "net_spin_moment_mu_B": 0, "new_bonds_angstrom": {"Si195–H281": 1.53}}, {"eV_higher": 1.99, "net_spin_moment_mu_B": 0, "new_bonds_angstrom": {"Si214–H281": 1.52}}, {"eV_higher": 2.14, "net_spin_moment_mu_B": 0, "new_bonds_angstrom": {"Si216–H281": 1.54}}, {"eV_higher": 2.46, "net_spin_moment_mu_B": 0, "new_bonds_angstrom": {"Si213–H281": 1.53}}]}}], "agreement_of_the_functionals": {"formation_energies_of_one_sign": "3 of 3"}, "run_times": ["r²SCAN relaxation in our DFT code, 30 runs (280 to 281 atoms): 40 to 627 s each on 16 vCPUs (AMD EPYC, AMD EPYC 9755, Intel Xeon, Intel Xeon 6975P-C).", "search of the defect's forms with the learned potential PET-MAD, 2 runs (281 atoms): 588 to 683 s each on 16 vCPUs (AMD EPYC, Intel Xeon).", "r²SCAN single point with a search for lower states in our DFT code, 4 runs (280 to 281 atoms): 90 to 465 s each on 16 vCPUs (AMD EPYC, Intel Xeon).", "r²SCAN rough single points on the proposed forms in our DFT code, 8 runs (281 atoms): 62 to 367 s each on 16 vCPUs (AMD EPYC, Intel Xeon).", "relaxations with a learned potential, and not DFT, 6 runs (281 atoms): 7 to 16 s each on one shared H100.", "HSE06 relaxation in our DFT code, 4 runs (280 to 281 atoms): 263 to 907 s each on 16 vCPUs (AMD EPYC, Intel Xeon).", "HSE06 single point with a search for lower states in our DFT code (280 atoms): 31 s on one H200.", "HSE06 single point with a search for lower states in our DFT code, 7 runs (281 atoms): 548 to 2,246 s each on 32 vCPUs (AMD EPYC, AMD EPYC 9755, Intel Xeon).", "HISS single point with a search for lower states in our DFT code, 3 runs (281 atoms): 571 to 598 s each on 32 vCPUs (AMD EPYC).", "HISS single point with a search for lower states in our DFT code (280 atoms): 70 s on one H200.", "TASK single point with a search for lower states in our DFT code, 4 runs (280 to 281 atoms): 89 to 408 s each on 16 vCPUs (AMD EPYC, Intel Xeon).", "HSE06 relaxation in our DFT code (560 atoms): 70 s on one H200.", "HSE06 relaxation in our DFT code, 3 runs (561 atoms): 30 to 74 s each on one H100."]}